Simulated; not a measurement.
{"formula": "Cs3Fe2S4", "space_group": "Pnma", "property": "dielectric response", "method": {"name": "r²SCAN+rVV10 finite displacements for the vibrations and the Born charges, by forces and Berry phases, and HSE06 perturbation theory for the electronic permittivity, at 0 K, in its magnetic order", "program": "dft", "known_error": "In our tests of this method on magnetic insulators in which HSE06 gave a value, most of them with a U, the electronic permittivity was typically 5% from the measured one (12 crystals, whose mean errors reached 10%), and the static one typically 7% (15, many measured at room temperature, whose mean errors reached 21%)."}, "notes": ["Perturbation theory here doesn't take r²SCAN with spin, so the electronic permittivity is HSE06's, on the same structure.", "The indices and the reflectance, at normal incidence, hold well below the gap and above the vibrations, and the polarisability is by Clausius and Mossotti's relation. A single permittivity is a mean over directions, and the single index and the reflectance follow from the mean electronic permittivity. The principal indices are listed lowest first, and the birefringence is their spread.", "Tensors have x along a and y in the plane of a and b, and a Born tensor is that of the atom at its site's listed position, with a row for each direction of the field. An element's sites are numbered in the structure's order.", "The listed frequencies are harmonic, at Γ and transverse, with each degenerate set given once. Stability away from Γ wasn't calculated.", "The remaining notes are on the crystal's structure and ground state.", "Without a U, the gap in r²SCAN+rVV10 of a compound with moments on an open d shell can be several times too narrow.", "r²SCAN+rVV10 can choose the wrong magnetic order, or give one to a crystal that really has none."], "caution": "Some of these results are doubtful; see the notes after them.", "structure": {"cell": {"a": 7.499, "b": 10.987, "c": 12.93}, "sites": [["Cs", "4c", 0.0113, 0.25, 0.0561], ["Cs", "8d", 0.1045, 0.0294, 0.7868], ["Fe", "8d", 0.0097, 0.6285, 0.5074], ["S", "4c", 0.0431, 0.25, 0.3498], ["S", "4c", 0.3981, 0.25, 0.8719], ["S", "8d", 0.2299, 0.0133, 0.5363]], "relaxed_in": "r²SCAN+rVV10", "starting_structure": "a calculated one from the Materials Project"}, "values": {"static_permittivity": 9.13, "electronic_permittivity": 4.83, "ionic_permittivity": 4.31, "refractive_index": 2.2, "principal_refractive_indices": [1.942, 1.979, 2.607], "birefringence": 0.665, "reflectance_below_the_gap": 0.14, "electronic_polarisability_Å3_per_formula_unit": 35.6, "static_permittivity_tensor": [[8.22, 0, 0], [0, 11.2, 0], [0, 0, 7.99]], "electronic_permittivity_tensor": [[3.77, 0, 0], [0, 6.8, 0], [0, 0, 3.92]], "born_charges_e": [{"site": "Cs1", "mean": 1.4, "tensor": [[1.84, 0, -0.05], [0, 1.3, 0], [-0.04, 0, 1.06]]}, {"site": "Cs2", "mean": 1.38, "tensor": [[1.19, 0.06, 0.24], [0.04, 1.21, 0.01], [0.29, 0.05, 1.75]]}, {"site": "Fe", "mean": 1.31, "tensor": [[1.18, 0.03, 0.06], [0.03, 1.81, 0.11], [0.04, 0.07, 0.93]]}, {"site": "S1", "mean": -1.62, "tensor": [[-1.07, 0, 0.18], [0, -1.59, 0], [0.23, 0, -2.21]]}, {"site": "S2", "mean": -1.64, "tensor": [[-1.22, 0, -0.36], [0, -1.6, 0], [-0.39, 0, -2.08]]}, {"site": "S3", "mean": -1.76, "tensor": [[-2.15, 0, -0.35], [0.03, -2.08, 0.1], [-0.32, 0.04, -1.07]]}], "infrared_active_frequencies_cm-1": [29, 33, 38, 41, 43, 58, 63, 64, 71, 74, 76, 83, 85, 87, 92, 96, 98, 113, 123, 126, 126, 129, 144, 148, 185, 186, 203, 248, 276, 287, 288, 292, 330, 333, 343, 344, 347, 350, 363], "permittivity_that_each_adds": [0.05, 0.3, 0.02, 0.26, 0.18, 0.09, 0.35, 0.01, 0.02, 0.22, 0.03, 1.0, 0.13, 0.04, 0.02, 0.66, 0.01, 0.01, 0.01, 0.0, 0.02, 0.01, 0.03, 0.0, 0.05, 0.0, 0.0, 0.09, 0.34, 0.0, 0.01, 0.0, 0.01, 0.13, 0.0, 0.1, 0.05, 0.05, 0.0], "other_optical_frequencies_cm-1": [25, 25, 36, 38, 38, 41, 45, 47, 48, 48, 53, 56, 58, 62, 63, 69, 71, 76, 77, 79, 82, 85, 86, 86, 90, 93, 96, 101, 111, 115, 118, 132, 133, 136, 136, 148, 150, 153, 154, 173, 173, 182, 185, 192, 193, 197, 248, 254, 257, 272, 272, 275, 275, 276, 283, 283, 290, 327, 327, 329, 335, 341, 341, 346, 360, 360], "highest_polar_longitudinal_frequency_cm-1": 366}, "ground_state": {"method": "r²SCAN+rVV10", "program": "dft", "energy_above_hull_meV_per_atom": 0, "magnetic_order": "antiferromagnetic"}, "notes_on_the_results": {"notes": ["Of the 4.31 that the ions add to the mean permittivity, 1.00 comes from the vibration at 83 cm⁻¹ (kinetic energy 42% Cs, 37% S and 21% Fe), 0.66 from that at 96 cm⁻¹ (45% Cs, 29% Fe and 26% S) and 0.35 from that at 63 cm⁻¹ (75% Cs, 13% S and 12% Fe). The lowest vibration that adds 0.1 or more is at 33 cm⁻¹ (91% Cs), and adds 0.30. The polar vibrations' mean frequency, weighted by what each adds and taken over inverse squares, is 66 cm⁻¹. That leaves out those under 33 cm⁻¹, which together add only 0.05.", "The lowest optical vibration's kinetic energy is 96% Cs, and the highest one's 62% S and 38% Fe.", "Where the gap without exact exchange is narrow or closed, as it is here, HSE06's electronic permittivity can be far off.", "The structure's symmetry forbids piezoelectricity.", "For comparison, the crystal was relaxed again and calculated wholly in PBEsol, with a U of 3.5 eV on Fe, without dispersion forces. Its volume there is 0.3% smaller. Its gap on the k-mesh is then 1.53 eV. That gives a mean electronic permittivity of 5.64 and a static one of 11.6, with the lowest vibration at 22 cm⁻¹. That relaxation, and any run in PBEsol with phonons or Berry phases, count in this record's times, but not in its values."]}, "run_times": {"this_property": ["r²SCAN+rVV10 finite-difference Γ-point phonons with their ground state (36 atoms, 16 k-points, spin-polarised): 64 min on 16 vCPUs (Intel Xeon).", "r²SCAN+rVV10 single point with Berry-phase polarisation, 31 runs (36 atoms, 36 k-points, spin-polarised): 39 s to 2.9 min each on 16 vCPUs, summing to 48 min.", "HSE06 single point (36 atoms, 8 k-points, spin-polarised): 3.0 min on 16 vCPUs (Intel Xeon).", "HSE06 DFPT permittivity and Born charges with their ground state (36 atoms, 8 k-points, further k-points of its own for the field's response, spin-polarised): 65 min on 32 vCPUs (Intel Xeon).", "PBEsol+U single point (36 atoms, 12 k-points, spin-polarised): 59 s on 4 vCPUs (Intel Xeon).", "PBEsol+U single point (36 atoms, 54 k-points, spin-polarised): 2.0 min on 16 vCPUs (Intel Xeon).", "PBEsol+U relaxation (36 atoms, 12 k-points, spin-polarised, 5 steps): 52 s on 16 vCPUs (Intel Xeon).", "PBEsol+U single point with band energies, 2 runs (36 atoms, 54 k-points, spin-polarised): 1.7 min (bands at 5 k-points) and 2.0 min (bands at 46 k-points) on 16 vCPUs (Intel Xeon).", "PBEsol+U DFPT Γ-point phonons, permittivity and Born charges with their ground state (36 atoms, 16 k-points, further k-points of its own for the field's response, spin-polarised): 27 min on 16 vCPUs (Intel Xeon).", "Together these used 74 vCPU-hours."]}}